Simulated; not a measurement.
{"property": "hyperfine couplings of a paramagnetic defect, as ESR and ENDOR would see them", "host": "wurtzite AlN", "formula": "AlN", "defect": "Zn on a site of Al next to Zn on a site of Al", "symbol": "Zn_Al–Zn_Al", "charge": 0, "spin_S": "1", "method": "Every coupling is calculated by DFT, and not measured, in the plane-wave PAW program VASP 6.6.1 (a patched build), with the tensors as in Szász, Hornos, Marsman and Gali (Phys. Rev. B 88, 075202). Each is under its method's name: the screened hybrid HSE06; DD-PBE0, an unscreened hybrid with a share of 1/ε∞ = 0.236 of exact exchange (with ε∞ from r²SCAN in our DFT code); the meta-GGA r²SCAN; or the GGA PBEsol. With less exact exchange a trapped carrier tends to spread further. The cell has 160 sites, on r²SCAN's lattice from our DFT code, with the Γ point alone, a cutoff of 400 eV and the PAW files Al_GW, N and Zn_GW. The starting structure and the spin came from an earlier search over sites, shapes and spins, in r²SCAN and HSE06 in our DFT code. HSE06 relaxed it at that spin, aiming at forces under 0.05 eV/Å. Each method was then made self-consistent at that one structure and spin, from HSE06's orbitals. To show the one k-point's error, which is probably smaller in the hybrids, PBEsol was also run on a 2×2×2 Monkhorst–Pack mesh. The contact term includes VASP's perturbative term for the core's polarisation at N, which VASP finds with a GGA's potential in every method. It leaves out the frozen core's polarisation at Al and Zn. No zero-field splitting is given, since this method can't give one for spins on heavier atoms or on separate anions. The calculation is scalar-relativistic, with no spin–orbit coupling, and so has no g shift and no orbital term. It has no vibrations either. Nuclear spins, moments and abundances are from EasySpin's table, after Stone (IAEA INDC(NDS)-0658 and 0650). For Zn the quadrupole moment is from Stone's later table (INDC(NDS)-0833).", "lab_check": "For nuclei other than transition-metal guests' own, the method passed its check against 73 measured couplings of 45 centres: HSE06's median error in a coupling's size was 7%, with 65 within 30%. DD-PBE0's was 7%, r²SCAN's 10% and PBEsol's 19%. HSE06's median error in 16 measured quadrupole couplings' sizes was 8%, and 58 of 71 centres had the point group of their source's model. Signs weren't checked, and many of the measured values were read from abstracts or from others' tables. Another 8 measured centres have no finished calculation.", "known_error": "In tests in HSE06 on a few centres, the largest coupling of the atom with the most spin changed by up to 7% in a cell twice as large (5 centres, in SiC, AlN, Si₃N₄ and HfO₂), by up to 3% with a higher cutoff and finer grids (9 centres), and by under 1% when relaxed further (10). In the first two of those tests, weaker couplings changed by up to 11% and 6%. All of those were at the Γ point. For five more centres in smaller cells of InGaZnO₄, In₂O₃ and ZnO, three of them at a mean-value point, the higher cutoff and finer grids changed none by over 4%. In narrower gaps the spin reaches further, and the errors are larger: for Se⁺ in Si, in PBEsol, 512 sites on a mesh changed the nearest Si's coupling by about 20%, and a weaker one by over a factor of two. Each PAW file was tested on a few small radicals or free ions, against all-electron X2C in PySCF in the same functional, with the coupling's operator by our own code. Each isotope below has VASP's error in a for the worst test with s-like spin, and for the worst with pure p or d spin, whose a comes from polarisation alone, where there was such a test. Those errors are percentages of the all-electron HSE06 value, and a positive one lies on the side away from zero. With p or d spin, much of r²SCAN's and PBEsol's difference from HSE06 in a is this error in the core's treatment, so b and the atoms' spins compare the functionals more fairly. The field gradients weren't tested in that way. Quadrupole couplings of B, Zn, Ga, Ge and In may be somewhat off. Searching 61 defects again, with three times the random moves, found a lower state at 7 of their 183 stable charges (4%).", "definitions": "Couplings are for H = S·A·I, with the state's whole spin S, and include the sign of the isotope's magnetic moment. The isotropic part a is the contact term. The axial part b is half of the dipolar principal value of largest size, so an axial tensor has a + 2b along its axis and a − b across it. At g = 2, 28.0 MHz splits a line by 1 mT. Vzz is the electric field gradient's principal value of largest size, and η is |Vxx − Vyy|/|Vzz|. In the methods other than HSE06, b and Vzz are from the principal values whose axes lie nearest to HSE06's. An atom's spin is the net spin, in electrons, of all the space that is nearer to it than to any other atom, so a vacancy's is shared among its neighbours. The parts by angular momentum are those within its PAW sphere, which misses much of a diffuse orbital and can take in some of a neighbour's. Places are in Å from the defect's middle. They and the axes are in the Cartesian frame of the primitive cell below. A small v is a vacancy.", "notes": ["In PBEsol a level is partly filled, or a filled one lies above an empty one, so there the state isn't a gapped ground state at this spin.", "In PBEsol the largest coupling of the atom with the most spin differs between the one k-point and the mesh by 28% of the larger, so the other methods' values may be rough too.", "The quadrupole coupling of Al may be somewhat too small, through its PAW file."], "structure_in_HSE06": {"in_words": "One Zn lies on a 4-fold site of Al, with 4 N at 1.97 to 2.20 Å. One Zn lies on a 4-fold site of Al, with 4 N at 1.94 to 2.30 Å. Those two atoms are 3.02 Å apart.", "atoms_as_element_x_y_z_spin": ["Zn -0.79 -0.46 -1.20 0.05", "Zn 0.79 0.46 1.20 0.05", "N 2.42 -0.53 0.81 0.06", "N 0.75 2.37 0.81 0.06", "N -2.45 0.50 -1.67 0.06", "N -0.80 -2.38 -1.67 0.06", "N 0.87 0.50 -1.66 0.04", "N -0.91 -0.53 1.00 0.67", "N 0.76 0.44 3.50 0.66"]}, "spin_on_all_atoms_by_element": {"HSE06": {"Al": 0.01, "N": 1.89, "Zn": 0.1}, "DD-PBE0": {"Al": 0.01, "N": 1.89, "Zn": 0.1}, "r²SCAN": {"Al": 0.01, "N": 1.87, "Zn": 0.12}, "PBEsol": {"Al": 0.05, "N": 1.81, "Zn": 0.14}, "PBEsol on the mesh": {"Al": 0.05, "N": 1.81, "Zn": 0.14}}, "isotopes": {"⁶⁷Zn": {"I": "5/2", "γ/2π_MHz/T": 2.669, "Q_barn": 0.122, "natural_abundance_percent": 4.1, "tests_on_radicals": {"with s-like spin": {"all_electron_a_in_HSE06_MHz": 577, "VASP's_error_percent": {"HSE06": -2, "r²SCAN": -1, "PBEsol": 0}}, "VASP's_error_in_b_in_HSE06_percent": 3}}, "¹⁴N": {"I": "1", "γ/2π_MHz/T": 3.078, "Q_barn": 0.02044, "natural_abundance_percent": 99.632, "tests_on_radicals": {"with s-like spin": {"all_electron_a_in_HSE06_MHz": 127, "VASP's_error_percent": {"HSE06": 2, "r²SCAN": 13, "PBEsol": 5}}, "with pure p spin": {"all_electron_a_in_HSE06_MHz": 26.2, "VASP's_error_percent": {"HSE06": 6, "r²SCAN": 67, "PBEsol": 22}}, "VASP's_error_in_b_in_HSE06_percent": 3}}, "²⁷Al": {"I": "5/2", "γ/2π_MHz/T": 11.103, "Q_barn": 0.1466, "natural_abundance_percent": 100.0, "tests_on_radicals": {"with s-like spin": {"all_electron_a_in_HSE06_MHz": 640, "VASP's_error_percent": {"HSE06": -1, "r²SCAN": -5, "PBEsol": 0}}, "with pure p spin": {"all_electron_a_in_HSE06_MHz": -118, "VASP's_error_percent": {"HSE06": 4, "r²SCAN": 11, "PBEsol": -4}}, "VASP's_error_in_b_in_HSE06_percent": 0}}}, "about_the_shells": "No symmetry was imposed on the runs. The approximate point group has those of the crystal's operations that keep the nearby atoms within 0.07 Å (0.2 Å in a flexible network, if its bonds match), and the main spins and their couplings within 15%, in HSE06 or on a mesh if one was run. Spins and tensors are averaged over it, since the supercell and its k-point often have less symmetry than the defect. Where they split like nuclei by more than that, the group found is too low. A shell is the nuclei of one element that lie about as far from the defect's middle and whose principal values match within about 5% of the largest, by symmetry or by chance. Its values are their mean, and its place, neighbours and axis are those of one of them. Only the defect's own atoms, those with the most spin and the most strongly coupled are given, and none that lies nearly as close to the defect's image in the next cell. The values are for one frozen structure, whose spin can be gathered on fewer atoms than ESR finds. A real centre that hops or tunnels between like distortions shows their average, and one on another of the host's sites may differ.", "approximate_point_group": "Cs", "shells": [{"nucleus": "⁶⁷Zn", "count": 1, "role": "the defect's own", "place_Å": "0.79 0.46 1.20", "from_the_nearest_atom_with_the_most_spin_Å": 1.98, "neighbours": "4 N at 1.94 to 2.30 Å", "spin_on_each_atom": {"HSE06": 0.048, "DD-PBE0": 0.049, "r²SCAN": 0.061, "PBEsol": 0.076, "PBEsol on the mesh": 0.071}, "spin_in_its_sphere_in_HSE06": {"s": -0.013, "p": 0.011, "d": 0.049}, "isotropic_a_MHz": {"HSE06": -29.0, "DD-PBE0": -28.7, "r²SCAN": -25.5, "PBEsol": -13.5, "PBEsol on the mesh": -8.8}, "axial_b_MHz": {"HSE06": 3.87, "DD-PBE0": 3.9, "r²SCAN": 3.98, "PBEsol": 0.63, "PBEsol on the mesh": 3.39}, "principal_values_in_HSE06_MHz": [-33.0, -32.8, -21.3], "axis_of_b_in_HSE06": "-0.19 -0.11 0.98", "quadrupole_coupling_eQVzz/h_MHz": {"HSE06": 48.2, "DD-PBE0": 48.4, "r²SCAN": 47.3, "PBEsol": 35.4, "PBEsol on the mesh": 43.8}, "η_in_HSE06": 0.22}, {"nucleus": "⁶⁷Zn", "count": 1, "role": "the defect's own", "place_Å": "-0.79 -0.46 -1.20", "from_the_nearest_atom_with_the_most_spin_Å": 2.2, "neighbours": "4 N at 1.97 to 2.20 Å", "spin_on_each_atom": {"HSE06": 0.049, "DD-PBE0": 0.05, "r²SCAN": 0.058, "PBEsol": 0.066, "PBEsol on the mesh": 0.069}, "spin_in_its_sphere_in_HSE06": {"s": -0.011, "p": 0.018, "d": 0.044}, "isotropic_a_MHz": {"HSE06": -25.5, "DD-PBE0": -25.4, "r²SCAN": -23.0, "PBEsol": -11.5, "PBEsol on the mesh": -10.4}, "axial_b_MHz": {"HSE06": 4.49, "DD-PBE0": 4.53, "r²SCAN": 4.63, "PBEsol": 2.4, "PBEsol on the mesh": 4.14}, "principal_values_in_HSE06_MHz": [-30.4, -29.5, -16.5], "axis_of_b_in_HSE06": "-0.02 -0.01 1.00", "quadrupole_coupling_eQVzz/h_MHz": {"HSE06": 42.1, "DD-PBE0": 42.2, "r²SCAN": 41.1, "PBEsol": 30.1, "PBEsol on the mesh": 37.0}, "η_in_HSE06": 0.04}, {"nucleus": "¹⁴N", "count": 1, "place_Å": "0.76 0.44 3.50", "from_the_nearest_atom_with_the_most_spin_Å": 3.16, "neighbours": "3 Al at 1.90 Å and 1 Zn at 2.30 Å", "spin_on_each_atom": {"HSE06": 0.657, "DD-PBE0": 0.654, "r²SCAN": 0.59, "PBEsol": 0.414, "PBEsol on the mesh": 0.475}, "spin_in_its_sphere_in_HSE06": {"s": 0.016, "p": 0.432}, "isotropic_a_MHz": {"HSE06": 9.97, "DD-PBE0": 9.64, "r²SCAN": 18.5, "PBEsol": 5.87, "PBEsol on the mesh": 6.9}, "core's_part_of_a_in_HSE06_MHz": -15.6, "axial_b_MHz": {"HSE06": 15.5, "DD-PBE0": 15.5, "r²SCAN": 14.3, "PBEsol": 9.24, "PBEsol on the mesh": 11.1}, "principal_values_in_HSE06_MHz": [41.0, -5.73, -5.39], "axis_of_b_in_HSE06": "0.00 0.00 1.00", "quadrupole_coupling_eQVzz/h_MHz": {"HSE06": 5.43, "DD-PBE0": 5.42, "r²SCAN": 4.91, "PBEsol": 3.3, "PBEsol on the mesh": 3.94}, "η_in_HSE06": 0.0}, {"nucleus": "¹⁴N", "count": 1, "role": "the one with the most spin in HSE06", "place_Å": "-0.91 -0.53 1.00", "neighbours": "2 Al at 1.86 to 1.87 Å and 2 Zn at 1.98 to 2.20 Å", "spin_on_each_atom": {"HSE06": 0.671, "DD-PBE0": 0.668, "r²SCAN": 0.613, "PBEsol": 0.507, "PBEsol on the mesh": 0.523}, "spin_in_its_sphere_in_HSE06": {"s": 0.016, "p": 0.44}, "isotropic_a_MHz": {"HSE06": 9.61, "DD-PBE0": 9.28, "r²SCAN": 18.8, "PBEsol": 6.33, "PBEsol on the mesh": 6.76}, "core's_part_of_a_in_HSE06_MHz": -15.9, "axial_b_MHz": {"HSE06": 15.4, "DD-PBE0": 15.3, "r²SCAN": 14.4, "PBEsol on the mesh": 11.0}, "principal_values_in_HSE06_MHz": [40.4, -6.52, -5.05], "axis_of_b_in_HSE06": "0.13 0.07 0.99", "quadrupole_coupling_eQVzz/h_MHz": {"HSE06": 5.61, "DD-PBE0": 5.6, "r²SCAN": 5.15, "PBEsol": 2.64, "PBEsol on the mesh": 4.09}, "η_in_HSE06": 0.15}, {"nucleus": "²⁷Al", "count": 2, "place_Å": "-0.81 -2.34 1.42", "from_the_nearest_atom_with_the_most_spin_Å": 1.87, "neighbours": "4 N at 1.87 to 1.90 Å", "spin_on_each_atom": {"HSE06": -0.002, "DD-PBE0": -0.002, "r²SCAN": -0.003, "PBEsol": 0.003, "PBEsol on the mesh": 0.001}, "spin_in_its_sphere_in_HSE06": {"s": -0.003, "p": -0.005, "d": 0.003}, "isotropic_a_MHz": {"HSE06": -13.2, "DD-PBE0": -13.1, "r²SCAN": -12.5, "PBEsol": -9.87, "PBEsol on the mesh": -10.0}, "axial_b_MHz": {"HSE06": 0.52, "DD-PBE0": 0.52, "r²SCAN": 0.34, "PBEsol": 0.62, "PBEsol on the mesh": 0.43}, "principal_values_in_HSE06_MHz": [-13.8, -13.6, -12.1], "axis_of_b_in_HSE06": "0.04 1.00 0.00", "quadrupole_coupling_eQVzz/h_MHz": {"HSE06": 4.33, "DD-PBE0": 4.33, "r²SCAN": 4.15, "PBEsol": 3.93, "PBEsol on the mesh": 4.12}, "η_in_HSE06": 0.47}, {"nucleus": "²⁷Al", "count": 2, "place_Å": "2.36 -0.49 3.91", "from_the_nearest_atom_with_the_most_spin_Å": 4.38, "neighbours": "4 N at 1.87 to 1.90 Å", "spin_on_each_atom": {"HSE06": -0.003, "DD-PBE0": -0.002, "r²SCAN": -0.003, "PBEsol": 0.001, "PBEsol on the mesh": 0.001}, "spin_in_its_sphere_in_HSE06": {"s": -0.003, "p": -0.004, "d": 0.003}, "isotropic_a_MHz": {"HSE06": -12.3, "DD-PBE0": -12.2, "r²SCAN": -11.4, "PBEsol": -7.37, "PBEsol on the mesh": -8.55}, "axial_b_MHz": {"HSE06": 0.56, "DD-PBE0": 0.56, "r²SCAN": 0.42, "PBEsol": 0.43, "PBEsol on the mesh": 0.43}, "principal_values_in_HSE06_MHz": [-13.0, -12.7, -11.2], "axis_of_b_in_HSE06": "0.87 -0.45 0.19", "quadrupole_coupling_eQVzz/h_MHz": {"HSE06": 4.85, "DD-PBE0": 4.84, "r²SCAN": 4.47, "PBEsol": 4.08, "PBEsol on the mesh": 4.26}, "η_in_HSE06": 0.48}, {"nucleus": "²⁷Al", "count": 1, "place_Å": "-0.85 -0.49 3.91", "from_the_nearest_atom_with_the_most_spin_Å": 2.91, "neighbours": "4 N at 1.87 to 1.90 Å", "spin_on_each_atom": {"HSE06": -0.003, "DD-PBE0": -0.003, "r²SCAN": -0.004, "PBEsol": -0.001, "PBEsol on the mesh": 0.0}, "spin_in_its_sphere_in_HSE06": {"s": -0.002, "p": -0.005, "d": 0.003}, "isotropic_a_MHz": {"HSE06": -10.8, "DD-PBE0": -10.7, "r²SCAN": -9.68, "PBEsol": -6.16, "PBEsol on the mesh": -6.09}, "axial_b_MHz": {"HSE06": 0.44, "DD-PBE0": 0.44, "r²SCAN": 0.3, "PBEsol": 0.31, "PBEsol on the mesh": 0.26}, "principal_values_in_HSE06_MHz": [-11.4, -11.1, -9.93], "axis_of_b_in_HSE06": "0.85 0.49 -0.20", "quadrupole_coupling_eQVzz/h_MHz": {"HSE06": 4.33, "DD-PBE0": 4.32, "r²SCAN": 4.01, "PBEsol": 3.72, "PBEsol on the mesh": 3.79}, "η_in_HSE06": 0.37}, {"nucleus": "¹⁴N", "count": 2, "place_Å": "-0.80 -2.38 -1.67", "from_the_nearest_atom_with_the_most_spin_Å": 3.24, "neighbours": "3 Al at 1.85 to 1.89 Å and 1 Zn at 1.97 Å", "spin_on_each_atom": {"HSE06": 0.061, "DD-PBE0": 0.061, "r²SCAN": 0.068, "PBEsol": 0.075, "PBEsol on the mesh": 0.076}, "spin_in_its_sphere_in_HSE06": {"s": 0.002, "p": 0.043}, "isotropic_a_MHz": {"HSE06": 1.56, "DD-PBE0": 1.51, "r²SCAN": 2.25, "PBEsol": 0.99, "PBEsol on the mesh": 1.12}, "core's_part_of_a_in_HSE06_MHz": -1.6, "axial_b_MHz": {"HSE06": 1.66, "DD-PBE0": 1.67, "r²SCAN": 1.8, "PBEsol": 1.31, "PBEsol on the mesh": 1.75}, "principal_values_in_HSE06_MHz": [4.88, -0.13, -0.08], "axis_of_b_in_HSE06": "0.01 0.64 0.77", "quadrupole_coupling_eQVzz/h_MHz": {"HSE06": 0.96, "DD-PBE0": 0.96, "r²SCAN": 1.02, "PBEsol": 0.92, "PBEsol on the mesh": 1.02}, "η_in_HSE06": 0.46}], "agreement_between_methods": {"about": "Each is against HSE06. The overlap is 1 − Σ|s − s′|/Σ(|s| + |s′|) over all atoms, and is 1 where their spins are the same. The counts and the mean are over the shells above that have a principal value of 5 MHz or more in HSE06, and the mean is of the changes' sizes, in the principal value whose axis lies nearest to that of HSE06's largest. DD-PBE0 has nearly HSE06's share of exact exchange in this host, so their agreement is little test.", "DD-PBE0": {"overlap_of_the_atoms'_spins": 1.0, "shells_with_the_same_sign_of_a": "7 of 7", "same_strongest_shell": true, "mean_change_in_the_largest_principal_value_percent": 1}, "r²SCAN": {"overlap_of_the_atoms'_spins": 0.94, "shells_with_the_same_sign_of_a": "7 of 7", "same_strongest_shell": false, "mean_change_in_the_largest_principal_value_percent": 11}, "PBEsol": {"overlap_of_the_atoms'_spins": 0.78, "shells_with_the_same_sign_of_a": "7 of 7", "same_strongest_shell": true, "mean_change_in_the_largest_principal_value_percent": 42}}, "host_crystal": {"space_group": "P6_3mc", "primitive_cell_Å": ["3.1071 0.0000 0.0000", "-1.5536 2.6908 0.0000", "0.0000 0.0000 4.9789"], "supercell_matrix": [[-4, 0, 0], [1, -2, 2], [2, 5, 0]], "nearest_image_Å": 12.4}, "run_times": ["a rough start in PBEsol or PBEsol+U, an HSE06 relaxation, and the couplings in HSE06 and then in the three other methods, and in PBEsol on a mesh, in VASP (160 atoms): 4,366 s on 16 vCPUs (AMD EPYC)."]}